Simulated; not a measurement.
{"formula": "Mn2FeB2", "space_group": "P4/mbm", "property": "surface energy and work function", "of": {"face": "(1 1 0)", "terminations": ["Mn, with 2 Fe at 0.59 Å beneath it as cut", "B, with Mn2B2 at 0.91 Å beneath it as cut"]}, "method": {"name": "r²SCAN on a slab", "program": "dft", "known_error": "In our r²SCAN tests on four faces of Fe and Ni, work functions were 0.25 to 1.0 eV too low, and Fe's mean surface energy matched measurement; other magnets' are untested."}, "notes": ["The slab was started in the crystal's magnetic order, and no other was tried at the face.", "The surface stress is rough: in our test on one face of a metal, it went from 0.8 to 1.9 N/m with the mesh and the thickness.", "The moments are sizes, for each element's outermost atoms, however deep those lie. Each is within a sphere whose radius is about 0.4 of its atom's shortest bond, so a change in that bond at the face changes the value by that alone.", "The slab's two sides differ, so its energy and stress are their means, and any pair of numbers is in the order of the terminations.", "The slab is bare and stoichiometric. A learned potential (PET-OMat) chose its cut and starting positions, from which r²SCAN relaxed it, with its middle held. A reconstruction may have been missed, and no other thickness was tried.", "The remaining notes are on the crystal's structure and ground state.", "r²SCAN puts the magnetic metals Cr, Fe and Co too low in energy beside many of their compounds, so one that has been made can seem unstable, most of all where that element is among its competing phases.", "r²SCAN can give a metal moments that are too large, or that the real one lacks, and can choose the wrong order."], "structure": {"cell": {"a": 5.484, "c": 2.971}, "sites": [["Mn", "4g", 0.1741, 0.6741, 0], ["Fe", "2b", 0, 0, 0.5], ["B", "4h", 0.383, 0.883, 0.5]], "relaxed_in": "r²SCAN", "starting_structure": "a calculated one from the Alexandria database", "slab": {"atoms": 30, "thickness_A": 11.6, "surface_cell": {"a": 2.97, "b": 7.75, "gamma": 90.0}}}, "values": {"mean_surface_energy_J_per_m2": 3.22, "work_function_eV": [4.4, 5.17], "mean_tensile_surface_stress_averaged_over_directions_N_per_m": 3.0, "outer_atoms_move_out_from_slab_middle_A": [{"Mn": -0.01}, {"B": -0.16}], "moment_within_spheres_of_topmost_atoms_μB": [{"Mn": 3.37, "Fe": 2.9}, {"Mn": 2.35, "Fe": 2.22}], "their_moment_within_spheres_in_the_crystal_μB": [{"Mn": 2.37, "Fe": 2.15}, {"Mn": 2.37, "Fe": 2.15}]}, "ground_state": {"method": "r²SCAN", "program": "dft", "energy_above_hull_meV_per_atom": 37, "magnetic_order": "ferromagnetic"}, "notes_on_the_results": {"notes": ["The cut breaks 26.0 Mn–B (2.20 Å), 21.7 Mn–Mn (2.70 to 2.87 Å), 17.4 Fe–B (2.20 Å) and 17.4 Mn–Fe (2.51 Å) bonds per nm², for the two new faces together.", "Another cut of this face gives 3.12 J/m², as the mean of its two sides."]}, "run_times": {"this_property": ["The learned potential PET-OMat, first guess at the structure, which DFT may not use (10 atoms): 9 s on 4 vCPUs (AMD EPYC).", "The learned potential PET-OMat, screening and relaxations of candidate slabs, 3 runs (at most 96 atoms): from 53 s (1 face) to 85 s (11 faces) on 16 vCPUs, summing to 3.3 min.", "r²SCAN relaxation in a fixed cell (60 atoms, 35 k-points, spin-polarised, cell with vacuum, 6 steps): 7 s on one H100 GPU.", "r²SCAN single point (60 atoms, 70 k-points, spin-polarised, cell with vacuum): 4.5 min on 16 vCPUs (Intel Xeon).", "r²SCAN single point (10 atoms, 2,310 k-points, spin-polarised): 92 s on 4 vCPUs (Intel Xeon 6975P-C).", "r²SCAN relaxation in a fixed cell, 4 runs (spin-polarised, cell with vacuum): from 49 s (30 atoms, 65 k-points, 6 steps) to 2.6 min (40 atoms, 52 k-points, 4 steps) on 16 vCPUs, summing to 5.8 min.", "r²SCAN single point, 8 runs (spin-polarised): from 24 s (10 atoms, 2,261 k-points) to 4.0 min (60 atoms, 70 k-points, cell with vacuum) on 16 vCPUs, summing to 12 min.", "Together these used 7.0 vCPU-hours and 7 s of an H100.", "These runs were for 5 cuts of its faces together."]}}